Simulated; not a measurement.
{"fragment": "Ir(MeCp)(chd)", "formula": "IrC12H15", "covered_by": "O*, 8 in the cell, or 5.0 a nm²", "abbreviations": {"MeCp": "methylcyclopentadienyl, C6H7", "chd": "1,3-cyclohexadiene, C6H8"}, "face": "Ir(111)", "about": "Part of a network of reactions for the thermal atomic layer deposition of Ir on itself. The slab was cut from the crystal at rev-vdW-DF2's lattice (a = 3.859 Å), and is 11.1 Å thick, with its lowest 67% of atoms held. In rev-vdW-DF2's tests of this slab with Cl, CO and an adatom, a finer k-mesh than the energies' moved an energy of adsorption by up to 0.02 eV (1.0%), a wider cell (where the site was the same) by 0.05 eV (2.3%), and more held layers by 0.06 eV (2.9%), where the percentages are of those energies' mean size.", "method": "Plane-wave PAW DFT in our DFT code. rev-vdW-DF2 made the structures and vibrations, from starts that learned potentials proposed, and r²SCAN+rVV10, optB88-vdW and RPBE are single points on those structures. optB88-vdW is close kin to rev-vdW-DF2, so their agreement shows little. RPBE has no dispersion, so it binds large fragments too weakly, to the slab and to each other. A star marks what is adsorbed. Energies are electronic, with no zero-point energy unless they say so. PET-MAD ran with D3 dispersion. The slab is Ir150, with its lowest 100 atoms held, in a cell of 1.61 nm² by 32.5 Å, with a dipole correction. Its k-mesh is 2×2 shifted for structures and 3×3 shifted for energies, which are extrapolated from a Gaussian smearing of 0.2 eV. Each energy had a search for lower electronic states. rev-vdW-DF2's also tested for a magnet, and the other methods have spin only where it found one. In a bond or a structure the slab's atoms are marked (s) and the layer's (l), and z is from the slab's highest atom under the layer alone. Atoms count as bonded within 1.22 times the sum of their covalent radii plus 0.1 Å, and hollows of different stacking aren't told apart. Wavenumbers are with the slab held still, so by the reduced mass the stretch of a bond to one of its atoms is too low, by up to about half where that atom is much the lighter. The layer is held still too, so the stretch of a heavy atom's bond to one of its light atoms can be several times too low. The layer's copies are spectators, and whatever the equation names is added to them. Every structure has that same count, which stay whole on the slab but are arranged anew, and its energy is taken against the layer alone, as its own search arranged it, which needn't be the lowest way. What is added can squeeze the spectators into the rest of a small cell, which can cost more than on a wide face at this coverage. Only a metal atom that is added, bare or in a complex, may bond to spectators, and not if one of its ligands is their like. Any other bond to one counts as another species, and so as another step. Whether such a layer would form, or last at a process's temperature, isn't tested here.", "the_layer_alone_in_rev-vdW-DF2": {"copies_by_their_bonds": {"O to 3 Ir": 8}}, "known_errors": ["Against 9 binding energies of H, O and small molecules on Ru, Rh and Ir, derived from measurements, the mean absolute error was 0.33 eV (29% of the mean size) in rev-vdW-DF2, 0.49 (43%) in r²SCAN+rVV10, 0.33 (29%) in optB88-vdW and 0.29 (25%) in RPBE. In rev-vdW-DF2, all of them were too strong. RPBE's error is mostly that of NH₃ and two alkanes, which it binds too weakly or not at all. In rev-vdW-DF2, 7 differences between them of over 0.2 eV (0.61 on average) were 25% off, and 100% had the right sign. So rev-vdW-DF2 missed our pass mark (0.2 eV and 25%, with differences under 50% off and 85% right in sign). Trends between faces are barely tested. No measured case had a halogen, a precursor or a large ligand, or was on Mo or a compound.", "In all 26 whole reactions that were checked against tabulated enthalpies (of metal halides, carbonyls and RuO₄), all four methods put the way from the gaseous precursor to the film too far uphill, by a mean 1.6 to 1.9 eV a molecule (47% to 57% of the mean size). Their spread doesn't show this error, and how it's shared among the steps is unknown.", "That check is of clean faces. Among spectators only two values were checked, water's binding among O on Ru and CO's barrier to burning among O on Rh (with 0.44 of a layer, against the measured 0.5), and the mean absolute error was 0.18 eV (20% of the mean size) in rev-vdW-DF2, 0.33 (37%) in r²SCAN+rVV10, 0.18 (21%) in optB88-vdW and 0.27 (30%) in RPBE. These are too few for a pass.", "A lower arrangement may exist. A fragment that is no step's reactant has seldom had such a start.", "Of 161 random states and tops on covered faces, a search twice as long from another seed found one lower by over 0.1 eV for 29 (18%), by 1.12 eV at most, and only a higher one for 25. It found one for 1 of the 2 that had none.", "In 14 random cases with no spin in the narrower cells, VASP's r²SCAN+rVV10 gave the saddles' heights over their two ends within 0.008 eV of this program's on average (1.0% of their mean size), and 0.04 eV at worst."], "search": "The learned potential PET-MAD relaxed 56 starts, and then 32 changes to the lowest. The starts brought the free molecule down onto the layer or into a hole in it, or took its poses from the clean face, so a lower form may lie behind a barrier. Another learned potential relaxed the lowest again. DFT relaxed 5 of the proposed structures.", "reaction": "Ir(MeCp)(chd)(g) → Ir(MeCp)(chd)*", "its_energy_eV": {"covered": {"rev-vdW-DF2": -1.38, "r²SCAN+rVV10": -1.73, "optB88-vdW": -1.51, "RPBE": 0.33, "range": "2.06 eV, 166% of their mean size (0.35 eV without RPBE)", "signs": "differ, but only by RPBE's"}, "clean": {"rev-vdW-DF2": -1.18, "r²SCAN+rVV10": -1.57, "optB88-vdW": -1.26, "RPBE": 0.53}}, "rise_from_the_clean_face_eV": {"rev-vdW-DF2": -0.2, "r²SCAN+rVV10": -0.16, "optB88-vdW": -0.25, "RPBE": -0.2, "range": "0.09 eV, 44% of their mean size (0.09 eV without RPBE)", "signs": "agree"}, "in_rev-vdW-DF2": {"bonded": "C to 1 Ir", "bonded_on_the_clean_face": "C to 1 Ir", "bonds_to_the_slab_Å": {"C9–Ir(s)": [2.14]}, "own_bonds_Å": {"Ir1–C6": 2.32, "C2–C6": 1.49, "Ir1–C7": 2.2, "C6–C7": 1.42, "Ir1–C9": 2.23, "C7–C9": 1.49, "Ir1–H10": 1.97, "C9–H10": 1.22, "Ir1–C11": 2.21, "C9–C11": 1.49, "Ir1–C13": 2.3, "C6–C13": 1.44, "C11–C13": 1.41, "Ir1–C15": 2.13, "Ir1–C17": 2.12, "C15–C17": 1.44, "Ir1–C19": 2.16, "C17–C19": 1.44, "C19–C21": 1.52, "C21–C24": 1.54, "Ir1–C27": 2.17, "C15–C27": 1.44, "C24–C27": 1.52}, "bader_charge_e": 0.47, "bader_charges_e": {"Ir1": 0.55, "C2": 0.05, "C6": -0.04, "C7": -0.1, "C9": -0.19, "C11": -0.1, "C13": -0.07, "C15": -0.1, "C17": -0.1, "C19": -0.07, "C21": 0.06, "C24": 0.06, "C27": -0.07}, "work_function_eV": {"the_layer_alone": 6.11, "with_it": 4.41}, "wavenumbers_cm-1": "24 33 41 54 68 95 98 108 150 154 185 198 261 303 332 356 379 392 421 457 519 569 572 600 627 636 720 783 801 829 838 841 856 868 870 881 898 922 938 962 976 992 996 998 1008 1013 1042 1047 1095 1122 1139 1164 1196 1220 1242 1246 1295 1314 1344 1361 1365 1380 1394 1406 1434 1434 1441 1443 1474 2041 2915 2925 2943 2961 2985 3003 3034 3047 3048 3077 3090 3119 3125 3138", "to_the_nearest_spectators_Å": ["H10–O(l) 2.41", "H25–O(l) 2.59", "H12–O(l) 2.85"], "structure_Å": "Ir1 0.00 0.00 4.06; C2 -3.00 1.40 5.09; H3 -3.52 0.44 5.16; H4 -2.65 1.69 6.10; H5 -3.74 2.15 4.77; C6 -1.88 1.36 4.11; C7 -1.83 0.53 2.96; H8 -2.57 -0.21 2.68; C9 -0.65 0.89 2.12; H10 0.07 -0.09 2.10; C11 0.06 1.90 2.95; H12 1.00 2.37 2.67; C13 -0.71 2.19 4.10; H14 -0.45 2.92 4.86; C15 1.30 -0.51 5.67; H16 1.52 0.23 6.45; C17 0.11 -1.32 5.72; H18 -0.61 -1.23 6.54; C19 -0.10 -2.11 4.54; H20 -1.09 -2.57 4.43; C21 1.05 -2.87 3.92; H22 0.75 -3.24 2.93; H23 1.25 -3.77 4.53; C24 2.30 -1.98 3.81; H25 2.57 -1.83 2.76; H26 3.17 -2.44 4.29; C27 2.04 -0.63 4.45; H28 2.81 0.13 4.26; Ir(s) -0.65 0.91 -0.02; O(l) -0.73 -2.19 1.23; O(l) 3.38 0.12 1.25; O(l) 0.67 4.81 1.25"}, "run_times": ["a search for a fragment's layers with the learned potential PET-MAD (179 atoms): 2,130 s on 16 vCPUs (AMD EPYC).", "anneals by molecular dynamics, and relaxations with a learned potential, and not DFT (158 atoms): 141 s on one shared H100.", "relaxations with a learned potential, and not DFT, 2 runs (158 to 186 atoms): 1 to 2 s each on one shared H100.", "rev-vdW-DF2 relaxation of a slab in our DFT code, 9 runs (158 to 186 atoms): 162 to 1,820 s each on 16 vCPUs (AMD EPYC, Intel Xeon).", "a run of our DFT code that needed more memory, 3 runs (158 to 186 atoms): 204 to 337 s each on 16 vCPUs (AMD EPYC).", "rev-vdW-DF2 single point on a slab in our DFT code, with a search for lower electronic states, 3 runs (158 to 186 atoms): 683 to 1,216 s each on 32 vCPUs (AMD EPYC, Intel Xeon).", "a search for a fragment's poses with the learned potential PET-MAD (178 atoms): 1,003 s on 16 vCPUs (AMD EPYC).", "a search for a fragment's poses among spectators with the learned potential PET-MAD (186 atoms): 926 s on 16 vCPUs (Intel Xeon).", "r²SCAN+rVV10 single point on a slab in our DFT code, with a search for lower electronic states, 2 runs (158 to 186 atoms): 733 to 1,198 s each on 16 vCPUs (AMD EPYC).", "optB88-vdW single point on a slab in our DFT code, with a search for lower electronic states, 2 runs (158 to 186 atoms): 217 to 302 s each on 16 vCPUs (AMD EPYC).", "RPBE single point on a slab in our DFT code, with a search for lower electronic states, 2 runs (158 to 186 atoms): 166 to 189 s each on 16 vCPUs (AMD EPYC).", "rev-vdW-DF2 single point on a slab in our DFT code, with a search for lower electronic states (158 atoms): 92 s on 16 vCPUs (AMD EPYC).", "rev-vdW-DF2 force constants of an adsorbate by finite differences in our DFT code, 5 runs (186 atoms): 2,350 to 4,720 s each on 16 vCPUs (AMD EPYC, Intel Xeon)."]}